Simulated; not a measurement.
{"formula": "C14H14Cl2N4Zn", "space_group": "P2_1", "property": "point defect", "of": {"defect": "F on Cl's site", "site": ["Cl", "2a", 0.0778, 0.1775, 0.3696]}, "method": {"name": "HSE06 supercell at one k-point, with the atoms held where r²SCAN+rVV10 left them after a search in PBEsol, and corrected for its size", "program": "VASP 6.6.1, with our DFT code for the band gap and the permittivities, and pydefect 0.10.1 for the correction"}, "notes": ["Charges from +2 to −2 were calculated, in a supercell of 140 atoms whose images lie 11.0 Å apart. There, at one mean-value k-point, away from Γ, VASP relaxed 16 defect structures with PBEsol, and then, with r²SCAN+rVV10, the best at each charge that the defect held. A relaxation stops, often at its first step in the second functional, once it is predicted to gain under 4 meV more in the first or 8 meV in the second, and that gain is counted. One that runs out of steps may have up to 50 meV left. The size correction (after Kumagai and Oba) uses a static permittivity of 3.5 to 4.1 by axis. Of two sites it is on the one that is lowest at a charge of 0, by 0.10 eV in PBEsol. Its other charges were started only there, and on another site its levels may differ.", "VASP then ran HSE06 on one of the defect's structures and on the perfect cell, with the atoms held. Those are the states that were stable in r²SCAN or might become so, and the hybrid hasn't tested any other charge. The valence-band top is the perfect cell's highest level, moved by r²SCAN's step from its k-point to the true top, and the gap of 5.3 eV is HSE06's by our DFT code.", "An electron that might trap itself beside it wasn't sought. Only the nearest neighbours are listed, so longer bonds may be left out.", "The remaining notes are on the crystal's structure and ground state.", "The gap in r²SCAN+rVV10 is typically 20 to 30% too narrow, by our tests."], "caution": "Some of these results are doubtful; see the notes after them.", "structure": {"cell": {"a": 7.494, "b": 10.89, "c": 8.915, "beta": 96.53}, "sites": [["Zn", "2a", 0.1918, -0.0004, 0.2996], ["C", "2a", 0.0547, 0.279, 0.7532], ["C", "2a", 0.1445, 0.4775, 0.231], ["C", "2a", 0.1459, 0.5524, 0.9638], ["C", "2a", 0.1966, 0.489, 0.3849], ["C", "2a", 0.1981, 0.2351, 0.8521], ["C", "2a", 0.2101, 0.5586, 0.1296], ["C", "2a", 0.2469, 0.3323, 0.9476], ["C", "2a", 0.2565, 0.9563, 0.6284], ["C", "2a", 0.3122, 0.5824, 0.439], ["C", "2a", 0.3273, 0.6519, 0.1844], ["C", "2a", 0.3567, 0.8917, 0.7437], ["C", "2a", 0.3773, 0.6649, 0.3389], ["C", "2a", 0.4642, 0.814, 0.6701], ["C", "2a", 0.4993, 0.7681, 0.3993], ["N", "2a", 0.0173, 0.3952, 0.7871], ["N", "2a", 0.1361, 0.4266, 0.9069], ["N", "2a", 0.2977, 0.9198, 0.4933], ["N", "2a", 0.4265, 0.8333, 0.521], ["H", "2a", 0.0234, 0.7336, 0.3399], ["H", "2a", 0.0103, 0.5907, 0.9422], ["H", "2a", 0.0536, 0.404, 0.1908], ["H", "2a", 0.1459, 0.4246, 0.4624], ["H", "2a", 0.1576, 0.0275, 0.6334], ["H", "2a", 0.2329, 0.6058, 0.898], ["H", "2a", 0.2588, 0.1453, 0.8568], ["H", "2a", 0.3498, 0.5916, 0.5597], ["H", "2a", 0.353, 0.9025, 0.8636], ["H", "2a", 0.3508, 0.3415, 0.0406], ["H", "2a", 0.3772, 0.7167, 0.1064], ["H", "2a", 0.3694, 0.2335, 0.5529], ["H", "2a", 0.4352, 0.2473, 0.2887], ["H", "2a", 0.4805, 0.3343, 0.689], ["Cl", "2a", 0.0778, 0.1775, 0.3696], ["Cl", "2a", 0.3943, 0.0206, 0.1349]], "relaxed_in": "r²SCAN+rVV10", "starting_structure": "a measured one from the Crystallography Open Database"}, "values": {"host_band_gap_eV": 5.28, "stable_charges": [0], "transition_levels": []}, "ground_state": {"method": "r²SCAN+rVV10", "program": "our DFT code", "energy_above_hull_meV_per_atom": 222, "magnetic_order": "none"}, "notes_on_the_results": {"notes": ["The defect is neutral at every Fermi level, with no level found in the gap. No positive state was found to be stable in the gap. No negative state was found to be stable in the gap.", "Counting from the valence-band top, the study from r²SCAN+rVV10's energies, in the same gap, has no level in the gap.", "At a charge of 0, it has 1 Zn at 1.87 Å and 1 H at 2.18 Å, where Cl had 1 Zn at 2.24 Å and 1 H at 2.65 Å, and lies 0.6 Å off the site.", "HSE06 often makes so wide a gap too narrow, by a few tenths of an eV or, in the widest, by over 2 eV, so levels may lie further from one edge or both than is given, and one just inside the true gap may be missed."], "on_the_method": {"known_error": "This sort of defect wasn't checked systematically, but donors' levels deeper than 0.1 eV were 0.3 eV from measured ones on average, and anion vacancies' 0.5 eV."}}, "run_times": {"this_property": ["Our DFT code, r²SCAN single point, 2 runs (70 atoms): 16 s (16 k-points) and 32 s (60 k-points) on 16 vCPUs (AMD EPYC).", "Our DFT code, r²SCAN single point with band energies, 3 runs (70 atoms, 16 k-points): from 22 s (bands at 17 k-points) to 91 s (bands at 68 k-points) on 16 vCPUs (AMD EPYC), summing to 2.5 min.", "Our DFT code, HSE06 single point with band energies (70 atoms, 8 k-points, bands at 2 k-points): 3.0 min on 32 vCPUs (Intel Xeon).", "Our DFT code, r²SCAN single point with band energies (70 atoms, 36 k-points, bands at 4 k-points): 28 s on 16 vCPUs (Intel Xeon).", "Our DFT code, r²SCAN DFPT Γ-point phonons, permittivity and Born charges with their ground state (70 atoms, 16 k-points, further k-points of its own for the field's response): 6.4 min on 16 vCPUs (Intel Xeon).", "pydefect, finite-size charge corrections, 12 runs: 2 to 4 s each on 4 vCPUs (AMD EPYC), summing to 30 s.", "Its runs, timed or not, include those on the perfect crystal, and the semilocal search for the defect's structures."]}}